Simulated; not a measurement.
{"formula": "Nb3SnH2", "space_group": "Ama2", "property": "plasma frequency and Fermi velocity", "method": {"name": "r²SCAN", "program": "The DFT code and BoltzTraP2 26.3.1", "known_error": "In our tests on 28 metals, its plasma frequencies missed the measured ones by 13% in the median and were mostly too high, most of all in the magnets Fe and FeSn, at 1.7 and 2.6 times the measured."}, "notes": ["BoltzTraP2 interpolated the bands from 215 irreducible k-points. The sums over the Fermi surface are at 300 K, without spin–orbit coupling. The plasma frequency is Drude's, unscreened. All electrons are taken to have one mean free path λ, which isn't calculated. Correlations that make electrons heavier are left out."], "structure": {"cell": {"a": 5.432, "b": 7.676, "c": 7.656}, "sites": [["Nb", "4a", 0, 0, 0], ["Nb", "4b", 0.25, 0.1226, 0.3595], ["Nb", "4b", 0.25, 0.3704, 0.1144], ["Sn", "4b", 0.25, 0.2477, 0.742], ["H", "4a", 0, 0, 0.49], ["H", "4b", 0.25, 0.3753, 0.3682]], "relaxed_in": "r²SCAN", "starting_structure": "a calculated one from the Materials Project"}, "values": {"plasma_frequency_eV": 4.05, "rms_fermi_velocity_1e5_m_per_s": 5.12, "resistivity_times_mean_free_path_1e-16_ohm_m2": 15.6, "lowest_plasma_frequency_eV": 4.04, "highest_plasma_frequency_eV": 4.06, "resistivity_times_mean_free_path_along_best_axis_1e-16_ohm_m2": 15.4, "resistivity_times_mean_free_path_along_worst_axis_1e-16_ohm_m2": 15.6}, "ground_state": {"method": "r²SCAN", "program": "dft", "energy_above_hull_meV_per_atom": 10, "magnetic_order": "none"}, "notes_on_the_results": {"notes": ["The plasma frequency is 4.06 eV along b, 4.05 along a and 4.04 along c, with a root mean square of 4.05. On their own k-mesh, these sums have 0.32 states per eV and atom at the Fermi level.", "The resistivity times λ is 15.4 × 10⁻¹⁶ Ω m² along c, 15.6 along b and 15.6 along a, with a harmonic mean of 15.6.", "The remaining notes are on the crystal's structure and ground state.", "The crystal lies 10 meV per atom above another structure of this formula, one from our own calculations in space group P4_2/mmc."]}, "run_times": {"this_property": ["r²SCAN single point with band energies, 3 runs (12 atoms, 250 k-points): from 9 s (bands at 88 k-points) to 32 s (bands at 320 k-points) on 16 vCPUs (Intel Xeon), summing to 57 s.", "BoltzTraP2, band interpolation and Boltzmann transport, 2 runs (12 atoms): 3 s (6 bands, 88 irreducible k-points) and 4 s (7 bands, 215 irreducible k-points) on 4 vCPUs (AMD EPYC).", "Together these used 16 vCPU-minutes."]}}